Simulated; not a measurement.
{"material": "amorphous Ta₄₈Hf₄₀Si₁₂ oxide", "nominal_atomic_percent": {"Hf": 12.35, "O": 69.14, "Si": 3.7, "Ta": 14.81}, "how_its_cells_were_made": "The learned potential PET-MAD-S 1.6 cooled 6 melts of about 99 atoms (starting temperature 4300 to 4500 K) at 94 to 99 K/ps, with its pressure corrected to DFT's, to 45% of their starting temperature, and then to 300 K in a few ps. VASP, in r²SCAN+rVV10 without spin, then relaxed each glass's atoms and volume at 0 K. Springs kept the hot anions from pairing. So fast a quench leaves more disorder than a real glass has, and the composition may really crystallise or unmix.", "cell": "Number 1 of 6. One cell's values scatter about the glass's.", "atoms_in_the_cell": {"Hf": 12, "O": 67, "Si": 4, "Ta": 14}, "structure": {"method": "A learned potential's quench, last relaxed in r²SCAN+rVV10 by our DFT code.", "cubic_cell_side_angstrom": 10.913, "positions_angstrom": {"Hf": [[7.11, 0.53, 0.3], [1.09, 1.01, 8.59], [3.7, 3.93, 7.2], [9.81, 2.98, 9.87], [1.67, 1.32, 1.06], [9.74, 1.33, 6.34], [4.48, 4.25, 0.88], [5.91, 2.27, 4.86], [0.23, 4.14, 1.81], [7.26, 10.26, 5.74], [3.45, 7.22, 1.42], [3.08, 4.01, 3.93]], "O": [[10.31, 8.19, 0.03], [5.93, 5.88, 5.01], [0.51, 0.13, 6.94], [6.7, 3.35, 6.47], [8.22, 1.14, 4.75], [6.48, 9.9, 10.09], [1.2, 6.88, 9.36], [9.67, 3.63, 3.26], [8.19, 1.75, 9.86], [9.28, 3.85, 0.76], [4.09, 3.02, 5.42], [2.61, 2.2, 8.01], [0.23, 5.71, 6.33], [9.3, 10.01, 6.26], [9.62, 10.23, 8.94], [5.12, 5.03, 8.07], [9.51, 10.26, 3.04], [9.43, 3.38, 6.02], [2.58, 0.75, 10.11], [1.69, 7.37, 4.81], [0.88, 10.41, 1.12], [1.25, 3.69, 4.67], [5.81, 1.51, 9.85], [2.07, 4.88, 8.0], [3.6, 3.76, 9.81], [8.83, 10.52, 0.63], [8.92, 5.73, 4.75], [3.01, 0.58, 2.36], [6.31, 3.39, 1.09], [2.98, 5.67, 0.19], [0.99, 3.32, 10.69], [3.12, 5.3, 5.67], [5.76, 5.61, 10.86], [5.4, 7.75, 1.58], [7.46, 5.62, 2.12], [3.32, 7.18, 7.77], [10.28, 7.96, 3.61], [2.16, 3.44, 2.12], [4.98, 2.3, 7.85], [7.75, 8.88, 4.39], [10.89, 1.16, 10.33], [7.12, 3.65, 3.93], [8.15, 6.54, 10.3], [0.33, 5.69, 0.46], [3.12, 8.25, 10.68], [5.69, 0.43, 1.72], [9.81, 7.62, 8.24], [1.27, 8.38, 7.17], [4.66, 2.55, 3.1], [1.82, 7.75, 2.32], [7.6, 4.0, 9.0], [0.45, 5.65, 3.24], [7.56, 6.03, 7.33], [1.09, 9.79, 9.15], [10.45, 4.85, 9.19], [3.97, 5.36, 2.51], [4.18, 9.63, 8.65], [5.92, 7.61, 9.07], [7.81, 1.09, 7.28], [3.98, 2.17, 0.68], [10.9, 1.92, 1.97], [10.5, 2.26, 8.07], [6.49, 9.51, 7.38], [5.7, 0.38, 5.1], [8.07, 1.73, 2.05], [10.78, 1.35, 4.66], [8.2, 8.17, 1.91]], "Si": [[8.91, 8.75, 3.28], [4.4, 1.29, 2.07], [0.8, 7.24, 3.45], [5.79, 9.22, 8.8]], "Ta": [[10.09, 6.67, 9.84], [10.44, 4.52, 4.99], [7.35, 5.09, 5.62], [2.62, 8.5, 8.91], [6.55, 5.83, 8.9], [1.65, 5.01, 9.88], [10.47, 9.33, 7.56], [10.43, 10.08, 10.79], [3.94, 1.92, 9.53], [7.83, 3.68, 2.13], [6.91, 2.35, 8.33], [9.6, 1.18, 3.24], [1.89, 6.57, 6.52], [7.01, 7.0, 1.03]]}}, "density": {"method": "The volume that VASP's r²SCAN+rVV10 gave after the learned potential's quench.", "known_error": "It was 4% from the measured density (root mean square) in 45 oxide glasses and dense films.", "g_per_cm3": 7.49}, "thermal_conductivity": {"method": "Calculated by the harmonic theory of Allen and Feldman, in r²SCAN+rVV10 without spin, by our plane-wave PAW DFT code. That relaxed the cell's atoms again at its volume, to 0.003 eV/Å, and found its force constants by perturbation theory, at 500 eV and Γ. They were interpolated to 4×4×4 wavevectors, with the long-ranged forces of the Born charges. A mode's diffusivity sums its couplings to the others by the heat flux, and we gave that sum's delta function a Gaussian's standard deviation of 1.2 meV, which is four spacings of the lower half of the modes. The modes have Bose–Einstein statistics, and the structure is frozen at every temperature. Anharmonicity, the long free paths of sound waves, any electrons' heat and a film's interfaces are left out.", "known_error": "It usually reads low, and it failed its check on films. For about 55 bulk oxide glasses at room temperature, it gave a median 0.8 of the measured value, and 0.65 to 1.1 for eight in ten. About a quarter of those were measured as diffusivities, which we multiplied by our own heat capacities. For 19 oxide and nitride films the median was 0.8 too, but that range was 0.5 to 1.6, and it predicted the changes between one laboratory's films no better than assuming none. In–Zn and In–Ga–Zn oxides read 0.45 to 0.75, and no oxide of Hf or Zr could be checked. Other temperatures are nearly unchecked, and the cold values can be much lower still, as Si₃N₄'s was at 100 K.", "at_300_k_w_per_m_k": 0.658, "along_x_y_and_z_at_300_k_w_per_m_k": [0.684, 0.624, 0.667], "by_temperature_w_per_m_k": {"100 K": 0.324, "150 K": 0.443, "200 K": 0.536, "250 K": 0.606, "300 K": 0.658, "400 K": 0.727, "500 K": 0.767, "600 K": 0.792}}, "dielectric_response": {"method": "Perturbation theory in r²SCAN+rVV10 by our DFT code, on a shifted 2×2×2 mesh, with the ions' part from the harmonic modes at Γ. One soft mode can dominate that part in a cell.", "known_error": "These weren't themselves checked against measurements. In 356 oxide cells both constants were a median 2% above those of a method in VASP, whose static constant erred by about 25% against measured oxides. That one was 1.6 to 1.8 times too high for five of nine films with much La or Zr, and only 0.4 to 0.6 of the four highest measured constants, those of Nb₂O₅, SrTa₂O₆, LaLuO₃ and a bismuth borate.", "electronic_dielectric_constant": 3.92, "static_dielectric_constant": 16.4, "mean_born_charges_e": {"Hf": 4.94, "O": -2.32, "Si": 4.01, "Ta": 5.7}}, "run_times": ["r²SCAN+rVV10 relaxation, perturbation theory with a field and Allen–Feldman sums in our DFT code (97 atoms): 566 s on 16 vCPUs (AMD EPYC)."]}